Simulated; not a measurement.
{"material": "amorphous SiO₂/largely crystalline HfO₂ with an oxide layer of 50% Sr and 50% Ta", "family": "dipole layers between amorphous silica and largely crystalline hafnia", "design": {"dopant": "Ta", "codopant": "Sr", "share": 50}, "added_cations_1e14_per_cm2": {"Sr": 3.63, "Ta": 3.63}, "method": "Learned potentials made this structure. NEP89 quenched the two films, and PET-MAD relaxed them, and then, with every mass set to 25 u, melted the middle of the stack at 5000 K, held it at 3200 K for 4.5 ps, cooled it to 1400 K in 9 ps and then to 100 K, and relaxed it. r²SCAN at 500 eV (PAW, Γ point, dipole correction) then relaxed it for up to 12 steps, towards 0.12 eV/Å. Atoms tagged 0 stayed where the potentials put them, and those tagged 2 moved as one body. The undoped stacks' and crystalline oxides' values were calculated beforehand in the DFT code, with the same PAW files. A threshold shift is the vacuum step of a blank, which is the same stack with a layer of HfO₂, less this stack's.", "check_against_measurements": "This method missed its check: for six elements, differences between mean shifts were 0.32 V off, where 0.25 was allowed and predicting no change gives 0.44. That supports a large change's direction, and not its size. The other quantities are unchecked. Measured with Sr alone, in other stacks: the most negative of five caps of unknown dose (Kirsch et al., Applied Physics Letters, 2008), whose shifts were 0.25 to 0.6 V in size (Sivasubramani et al., VLSI Symposium 2007).", "limits": "There is no silicon channel, gate metal or fixed charge, and the layer was put at the interface by hand. The potentials have no explicit long-range electrostatics. PET-MAD's energies favour large dipoles more than r²SCAN's do, so it probably exaggerates differences between layers. The slab's free faces can set its gap. The melt's height is fixed by an assumed volume for each oxide, which the added thickness mostly repeats.", "note": "This is one small glass. Its step scatters from glass to glass by 0.6 to 1.2 V, depending on the layer, so only the mean of many is a prediction. A state's shares are as the DFT code divides it among the atoms, and another division would give other shares.", "zero_of_the_shifts": "The blank only adds HfO₂ to HfO₂, which should shift nothing, yet its vacuum step lies 0.26 ± 0.05 V from that of the stack with no layer, for an unknown cause. So the zero of these shifts is unsure by about that much, and those from the blank were mostly more negative than the measured ones.", "threshold_shift_of_all_cells_V": {"mean": -0.627, "standard_error": 0.074, "cells": 128, "mean_from_the_stack_with_no_layer": -0.362}, "r2SCAN": {"vacuum_step_hafnia_less_silica_eV": -1.448, "slab_gap_eV": 3.641, "highest_filled_state_shares": {"O": 0.94, "Si": 0.05, "Hf": 0.0, "Sr": 0.01, "Ta": 0.0}, "lowest_empty_state_shares": {"O": 0.36, "Si": 0.0, "Hf": 0.14, "Sr": 0.01, "Ta": 0.49}, "threshold_shift_V": -0.014, "largest_force_left_eV_per_angstrom": 0.104, "dopants": {"Sr": {"effective_coordination_number": 5.43, "oxygen_bond_angstrom": 2.557, "share_of_its_oxygens_on_Si": 0.35, "share_of_its_oxygens_on_Hf": 0.59}, "Ta": {"effective_coordination_number": 4.78, "oxygen_bond_angstrom": 1.923, "share_of_its_oxygens_on_Si": 0.05, "share_of_its_oxygens_on_Hf": 0.8}}, "Si_O_Si_bridges": 45, "oxygens_on_one_Si": 6, "O_O_bonds": 0}, "structure_from_the_learned_potentials": {"cell_angstrom": [10.5, 10.5, 30.0], "elements": "O Si O O O O O O O O O O O Si Si Si O O Si Si O O O O Si Si O Si Si O Si O Si O O O O Si O Si Si O O O Si O O O O O Si O O O O O O O Si O Si O Si O O Si Si Si Si O O O Hf O O Hf Hf O O O O O O O O O O O O Hf O O O Hf O Hf O O O O O O Hf O Hf O O Hf Hf Hf O O Hf O O O Hf Hf O O O O Hf O Hf Hf O Hf O Hf O Hf O O Hf Hf O O O Hf O O O Hf O Sr O O O Sr Ta O O Ta O Sr O O Ta O O O Sr Ta O O", "tags": "0110011100010000110011011111000110010011100000101001011000011110001100111112112222211121222111121121222111221121222211221121212211222112221112121111111111111111111111", "positions_angstrom": [[9.02, 7.674, 6.35], [7.392, 8.19, 12.501], [2.125, 4.59, 9.434], [6.569, 7.898, 8.96], [5.704, 0.952, 8.002], [3.153, 7.573, 11.858], [5.755, 8.207, 12.498], [2.608, 1.928, 9.832], [7.184, 9.766, 6.412], [5.627, 4.313, 5.784], [6.888, 3.154, 7.669], [3.895, 4.024, 11.188], [9.786, 10.264, 6.31], [10.114, 6.482, 6.688], [3.222, 9.884, 6.63], [6.782, 3.162, 6.041], [9.861, 4.175, 13.212], [1.364, 5.952, 13.04], [4.653, 4.762, 7.05], [9.652, 3.538, 6.325], [5.597, 6.015, 10.61], [0.883, 6.942, 10.685], [3.261, 10.345, 8.182], [5.969, 2.562, 10.033], [5.099, 4.962, 11.739], [1.114, 5.882, 9.503], [1.754, 10.091, 10.588], [1.568, 7.276, 12.084], [9.175, 4.836, 8.947], [6.327, 1.685, 5.55], [5.993, 0.391, 6.478], [7.766, 1.786, 11.972], [0.957, 10.185, 12.038], [0.166, 2.249, 6.183], [3.303, 5.57, 6.625], [1.507, 3.466, 11.789], [5.41, 5.811, 8.016], [2.508, 6.942, 7.042], [8.959, 0.338, 15.97], [6.22, 2.378, 11.657], [7.72, 8.839, 9.658], [2.224, 7.022, 8.635], [3.272, 8.268, 6.55], [9.987, 6.098, 8.28], [8.67, 9.215, 6.841], [1.891, 0.118, 6.009], [8.057, 7.938, 10.992], [4.352, 3.371, 7.886], [3.571, 7.93, 17.057], [10.084, 5.055, 5.878], [0.534, 0.724, 6.712], [7.961, 7.059, 13.466], [1.067, 7.062, 6.331], [1.554, 0.61, 13.196], [6.303, 3.962, 12.166], [8.748, 9.251, 8.462], [8.274, 3.358, 5.469], [9.363, 3.619, 7.908], [5.638, 2.512, 8.475], [5.116, 1.544, 12.377], [8.264, 0.266, 11.707], [4.683, 5.876, 13.036], [1.001, 4.336, 13.086], [4.597, 10.316, 5.91], [0.81, 0.624, 8.342], [6.348, 6.304, 9.216], [2.526, 3.42, 10.51], [4.371, 7.491, 12.928], [2.168, 0.381, 9.232], [7.698, 5.417, 9.211], [7.512, 10.31, 10.334], [10.262, 4.808, 10.116], [0.27, 7.548, 19.321], [0.171, 8.822, 20.921], [9.655, 5.656, 15.741], [2.006, 0.745, 24.098], [2.006, 4.853, 20.35], [6.131, 0.577, 18.449], [3.755, 7.143, 24.53], [3.754, 9.95, 24.471], [7.253, 9.952, 24.479], [7.256, 1.894, 24.529], [3.755, 4.701, 24.476], [7.275, 2.384, 17.069], [4.571, 3.419, 16.179], [3.684, 3.601, 20.898], [8.995, 4.748, 22.522], [0.337, 3.544, 20.852], [9.004, 7.469, 22.715], [9.004, 0.747, 24.101], [5.504, 9.996, 22.517], [5.716, 3.512, 18.762], [9.031, 6.594, 18.823], [5.624, 10.018, 20.292], [3.88, 0.638, 20.127], [2.005, 5.995, 24.103], [9.072, 3.609, 19.031], [7.105, 4.278, 15.019], [8.994, 9.996, 22.517], [7.25, 0.859, 20.675], [7.253, 4.703, 24.484], [5.504, 4.747, 22.522], [5.506, 0.746, 24.102], [0.178, 2.182, 17.131], [5.426, 4.661, 20.428], [3.906, 5.959, 20.1], [3.755, 1.891, 24.529], [0.256, 3.332, 23.003], [8.589, 5.354, 14.258], [3.535, 7.642, 19.086], [2.003, 4.743, 22.52], [1.916, 8.843, 19.014], [3.757, 8.581, 23.0], [2.006, 2.217, 22.711], [5.505, 7.468, 22.717], [2.002, 9.992, 22.516], [2.077, 10.295, 20.416], [8.861, 5.11, 20.386], [0.253, 9.951, 24.468], [0.256, 7.143, 24.529], [6.973, 6.0, 20.13], [0.259, 0.965, 20.7], [0.256, 8.58, 22.999], [3.722, 8.224, 14.246], [7.255, 3.337, 23.006], [9.014, 10.166, 20.419], [7.256, 7.145, 24.531], [3.756, 3.332, 23.002], [0.202, 6.048, 20.7], [7.364, 2.263, 19.215], [0.257, 1.892, 24.528], [9.004, 5.998, 24.106], [5.507, 2.219, 22.717], [9.711, 9.218, 18.596], [7.125, 7.299, 18.394], [5.506, 5.996, 24.107], [9.005, 2.22, 22.715], [0.254, 4.702, 24.474], [7.434, 8.834, 20.712], [10.475, 0.084, 17.265], [3.692, 8.75, 20.872], [2.005, 7.466, 22.713], [1.77, 3.536, 18.804], [7.255, 8.586, 23.003], [6.049, 0.401, 15.343], [3.63, 1.86, 14.092], [1.082, 9.33, 16.101], [7.256, 8.847, 17.122], [3.46, 0.255, 16.086], [1.022, 4.558, 16.597], [7.138, 0.21, 16.687], [1.492, 0.828, 18.651], [5.454, 8.328, 19.054], [0.237, 2.346, 19.225], [7.852, 9.714, 12.882], [3.751, 1.893, 18.062], [6.376, 5.787, 17.343], [1.579, 3.588, 14.397], [6.238, 3.97, 16.646], [0.855, 8.637, 12.606], [7.261, 3.574, 20.884], [1.81, 6.291, 18.732], [10.043, 1.761, 14.123], [2.92, 9.063, 15.78], [9.074, 1.079, 18.822], [9.908, 0.289, 11.758]]}, "structure_after_r2SCAN": {"cell_angstrom": [10.5, 10.5, 30.0], "elements": "O Si O O O O O O O O O O O Si Si Si O O Si Si O O O O Si Si O Si Si O Si O Si O O O O Si O Si Si O O O Si O O O O O Si O O O O O O O Si O Si O Si O O Si Si Si Si O O O Hf O O Hf Hf O O O O O O O O O O O O Hf O O O Hf O Hf O O O O O O Hf O Hf O O Hf Hf Hf O O Hf O O O Hf Hf O O O O Hf O Hf Hf O Hf O Hf O Hf O O Hf Hf O O O Hf O O O Hf O Sr O O O Sr Ta O O Ta O Sr O O Ta O O O Sr Ta O O", "tags": "0110011100010000110011011111000110010011100000101001011000011110001100111112112222211121222111121121222111221121222211221121212211222112221112121111111111111111111111", "positions_angstrom": [[9.02, 7.674, 6.35], [7.441, 8.142, 12.442], [2.132, 4.604, 9.419], [6.569, 7.898, 8.96], [5.704, 0.952, 8.002], [3.191, 7.511, 11.682], [5.816, 8.137, 12.272], [2.623, 1.926, 9.793], [7.184, 9.766, 6.412], [5.627, 4.313, 5.784], [6.888, 3.154, 7.669], [3.931, 3.959, 11.138], [9.786, 10.264, 6.31], [10.114, 6.482, 6.688], [3.222, 9.884, 6.63], [6.782, 3.162, 6.041], [9.916, 4.184, 13.126], [1.444, 5.941, 12.955], [4.653, 4.762, 7.05], [9.652, 3.538, 6.325], [5.601, 5.965, 10.589], [0.836, 6.96, 10.651], [3.261, 10.345, 8.182], [5.986, 2.533, 10.03], [5.128, 4.891, 11.698], [1.103, 5.884, 9.491], [1.783, 10.094, 10.588], [1.609, 7.275, 12.01], [9.175, 4.836, 8.947], [6.327, 1.685, 5.55], [5.993, 0.391, 6.478], [7.786, 1.739, 11.96], [0.914, 10.168, 11.994], [0.166, 2.249, 6.183], [3.303, 5.57, 6.625], [1.556, 3.443, 11.758], [5.41, 5.811, 8.016], [2.508, 6.942, 7.042], [9.164, -0.214, 15.734], [6.244, 2.33, 11.651], [7.726, 8.823, 9.649], [2.224, 7.022, 8.635], [3.272, 8.268, 6.55], [9.987, 6.098, 8.28], [8.67, 9.215, 6.841], [1.891, 0.118, 6.009], [8.154, 7.92, 10.95], [4.352, 3.371, 7.886], [4.1, 7.875, 16.904], [10.084, 5.055, 5.878], [0.534, 0.724, 6.712], [7.95, 7.009, 13.437], [1.067, 7.062, 6.331], [1.399, 0.655, 13.152], [6.332, 3.912, 12.151], [8.748, 9.251, 8.462], [8.274, 3.358, 5.469], [9.363, 3.619, 7.908], [5.638, 2.512, 8.475], [5.154, 1.499, 12.394], [8.249, 0.214, 11.661], [4.701, 5.826, 12.965], [1.046, 4.342, 13.027], [4.597, 10.316, 5.91], [0.81, 0.624, 8.342], [6.348, 6.304, 9.216], [2.54, 3.414, 10.462], [4.44, 7.426, 12.714], [2.168, 0.381, 9.232], [7.698, 5.417, 9.211], [7.43, 10.271, 10.324], [10.27, 4.791, 10.104], [0.661, 7.0, 19.075], [0.545, 8.247, 20.674], [9.825, 5.62, 15.657], [2.379, 0.119, 23.83], [2.418, 4.304, 20.085], [6.427, 0.002, 18.231], [4.128, 6.518, 24.262], [4.128, 9.325, 24.202], [7.627, 9.326, 24.21], [7.63, 1.268, 24.261], [4.129, 4.075, 24.208], [7.496, 1.795, 16.774], [4.868, 3.122, 15.991], [4.067, 3.03, 20.62], [9.369, 4.122, 22.254], [0.644, 2.976, 20.583], [9.378, 6.843, 22.446], [9.378, 0.121, 23.832], [5.877, 9.37, 22.249], [6.083, 2.949, 18.539], [9.453, 5.973, 18.64], [5.944, 9.457, 20.053], [4.217, 0.077, 19.886], [2.379, 5.37, 23.835], [9.425, 3.054, 18.717], [7.521, 3.897, 14.936], [9.368, 9.37, 22.248], [7.61, 0.245, 20.414], [7.627, 4.077, 24.216], [5.878, 4.121, 22.253], [5.88, 0.12, 23.834], [0.442, 1.669, 16.848], [5.823, 4.131, 20.18], [4.289, 5.386, 19.783], [4.129, 1.266, 24.26], [0.63, 2.706, 22.734], [8.701, 5.332, 14.218], [3.91, 7.127, 18.789], [2.376, 4.117, 22.252], [2.281, 8.292, 18.788], [4.131, 7.955, 22.731], [2.38, 1.591, 22.443], [5.879, 6.842, 22.449], [2.376, 9.366, 22.247], [2.413, 9.739, 20.16], [9.31, 4.49, 20.157], [0.627, 9.325, 24.2], [0.63, 6.518, 24.26], [7.416, 5.414, 20.048], [0.602, 0.408, 20.449], [0.629, 7.954, 22.73], [3.851, 8.166, 14.027], [7.629, 2.711, 22.737], [9.393, 9.588, 20.146], [7.63, 6.519, 24.263], [4.13, 2.706, 22.734], [0.659, 5.477, 20.459], [7.708, 1.667, 18.948], [0.631, 1.266, 24.259], [9.378, 5.372, 23.838], [5.881, 1.593, 22.448], [10.127, 8.672, 18.343], [7.555, 6.778, 18.39], [5.88, 5.371, 23.838], [9.379, 1.594, 22.446], [0.628, 4.076, 24.205], [7.869, 8.19, 20.359], [10.749, -0.425, 16.949], [4.036, 8.174, 20.61], [2.379, 6.84, 22.445], [2.078, 3.02, 18.547], [7.628, 7.96, 22.734], [6.087, -0.692, 15.315], [3.467, 1.894, 13.914], [1.526, 8.911, 15.915], [7.706, 8.275, 17.069], [3.589, 0.296, 15.834], [1.053, 4.299, 16.559], [7.357, -0.469, 16.497], [1.812, 0.297, 18.38], [5.832, 7.748, 18.92], [0.574, 1.782, 18.953], [7.866, 9.669, 12.852], [4.05, 1.51, 17.89], [6.716, 5.271, 17.326], [1.622, 3.606, 14.345], [6.552, 3.51, 16.504], [0.928, 8.629, 12.579], [7.645, 2.945, 20.616], [2.199, 5.767, 18.421], [9.946, 1.746, 14.21], [3.376, 8.995, 15.638], [9.416, 0.52, 18.568], [9.876, 0.179, 11.603]]}, "run_times": ["melt and quench of 2 cells with the learned potential PET-MAD, 64 runs (166 atoms): 3,141 to 6,192 s each on 4 vCPUs (AMD EPYC).", "r²SCAN relaxation, 128 runs (166 atoms): 117 to 1,399 s each on 16 vCPUs (AMD EPYC, Intel Xeon).", "HSE06 single point, 4 runs (166 atoms): 472 to 750 s each on 16 vCPUs (AMD EPYC, Intel Xeon)."]}